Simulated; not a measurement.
{"formula": "AlN", "space_group": "P6_3mc", "property": "point defect", "of": {"defect": "interstitial H"}, "method": {"name": "HSE06 supercell at one k-point, with the atoms held where r²SCAN left them after a search in PBEsol, and corrected for its size", "program": "VASP 6.6.1, with our DFT code for the band gap and the permittivities, and pydefect 0.10.1 for the correction", "known_error": "Hydrogen's levels were 0.09 eV from measured ones on average in eight semiconductors, though in wide gaps it came out deep where a shallow state is also seen."}, "notes": ["Charges from +1 to −1 were calculated, in a supercell of 96 atoms whose images lie 10.0 Å apart. There, at one mean-value k-point, away from Γ, VASP relaxed 13 defect structures with PBEsol, and then, with r²SCAN, the best at each charge that the defect held. A relaxation stops, often at its first step in the second functional, once it is predicted to gain under 4 meV more in the first or 8 meV in the second, and that gain is counted. One that runs out of steps may have up to 50 meV left. The size correction (after Kumagai and Oba) uses a static permittivity of 7.9 to 8.5 by axis.", "Only its likeliest places were calculated, so a lower one may have been missed. Only the nearest neighbours are listed, so longer bonds may be left out.", "The remaining notes are on the crystal's structure and ground state.", "A crystal with this formula and space group has been made, but this one began from another, predicted structure, and needn't have the same arrangement of atoms.", "The gap in r²SCAN is typically 20 to 30% too narrow, by our tests."], "caution": "Some of these results are doubtful; see the notes after them.", "structure": {"cell": {"a": 3.097, "c": 10.034}, "sites": [["Al", "2a", 0, 0, 0], ["Al", "2b", "1/3", "2/3", 0.2489], ["N", "2a", 0, 0, 0.3105], ["N", "2b", "1/3", "2/3", 0.0605]], "relaxed_in": "r²SCAN", "starting_structure": "a calculated one from the Open Quantum Materials Database"}, "values": {"host_band_gap_eV": 5.31, "stable_charges": [1, -1], "transition_levels": [{"charges": "+1/-1", "above_valence_band_eV": 3.06, "below_conduction_band_eV": 2.25}]}, "ground_state": {"method": "r²SCAN", "program": "our DFT code", "energy_above_hull_meV_per_atom": 13, "magnetic_order": "none"}, "notes_on_the_results": {"notes": ["VASP then ran HSE06 on three of the defect's structures and on the perfect cell, with the atoms held. Those are the states that were stable in r²SCAN or might become so, and the hybrid hasn't tested any other charge. The valence-band top is the perfect cell's highest level, moved by r²SCAN's step from its k-point to the true top, and the gap of 5.3 eV is HSE06's by our DFT code.", "As the Fermi level rises through the gap, the defect's charge goes from +1 to −1. (+1/−1) lies 3.06 eV above the valence-band top and 2.25 eV below the conduction-band bottom. It takes more than one electron at once (negative U), and there the charge 0 lies 1.03 eV higher.", "Counting from the valence-band top, the study from r²SCAN's energies, in the same gap, has (+1/−1) at 3.07 eV.", "At a charge of +1, it has 1 N at 1.05 Å. At a charge of −1, it has 4 Al at 1.77 to 1.80 Å.", "HSE06 often makes so wide a gap too narrow, by a few tenths of an eV or, in the widest, by over 2 eV, so levels may lie further from one edge or both than is given, and one just inside the true gap may be missed.", "The remaining notes are on the crystal's structure and ground state.", "The crystal lies 13 meV per atom above another structure of this formula, a measured one (COD 9008860) in space group P6_3mc too but with its atoms arranged differently."]}, "run_times": {"this_property": ["Our DFT code, r²SCAN single point (8 atoms, 192 k-points): 7 s on 4 vCPUs (AMD EPYC).", "Our DFT code, HSE06 single point (8 atoms, 72 k-points): 8 s on 16 vCPUs (AMD EPYC).", "Our DFT code, r²SCAN single point with band energies (8 atoms, 300 k-points, bands at 4 k-points): 7 s on 4 vCPUs (AMD EPYC).", "Our DFT code, r²SCAN DFPT Γ-point phonons, permittivity and Born charges with their ground state (8 atoms, 192 k-points, further k-points of its own for the field's response): 11 s on 16 vCPUs (AMD EPYC).", "pydefect, finite-size charge corrections, 15 runs: 2 to 3 s each on 4 vCPUs (AMD EPYC), summing to 34 s.", "Its runs, timed or not, include those on the perfect crystal, and the semilocal search for the defect's structures."]}}